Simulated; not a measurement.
{"material": "amorphous La₀.₇Ga₀.₃O₁.₅ on 4H-SiC", "family": "amorphous insulators on GaN and silicon carbide", "design": {"channel": "4H-SiC", "host": "La", "guest": "Ga", "share": 0.3, "nitrogen": 0}, "what": "one periodic stack of amorphous La₀.₇Ga₀.₃O₁.₅ and 4H-SiC(0001), with two interfaces", "formula": "Ga11La25C120H24O66Si120", "method": "Quenched from the melt with the learned potential PET-MAD, and partly relaxed in r²SCAN with the channel's inner planes held. The barriers use this stack's line-up, HSE06 edges for the channel, and dielectric-dependent PBE0 edges for the vibrating glass. The channel is two mirrored halves, whose backs are capped with hydrogen and face each other across a gap.", "check_against_measurements": {"summary": "Barriers for holes were compared with 18 photoemission values from three groups, mostly of simple oxides on GaN. A change of insulator within one group's values was 0.63 eV off, against 1.03 eV for predicting no change, but among the metal oxides alone it was hardly better than predicting no change. Barriers for electrons failed the same check (1.6 eV off, no better than no change), and oxynitrides, the interface's own dipole and the other properties are unchecked.", "properties": {"barrier for holes": {"bar": "missed, with an error in a change of 0.63 eV, where 0.5 was allowed and predicting no change gives 1.03", "least_change_taken_as_resolved": "0.65 eV"}}, "failed": {"barrier for electrons": "an error in a change of 1.63 eV, against a bar of 0.50 and 1.60 for predicting no change"}}, "known_limit": "Against 12 measured cases on GaN and SiC, ten of this method's conduction edges were within about 0.8 eV, as often high as low. MgO's was about 3 eV too low, and that of an oxide of Al and Ti 1.5 eV too high. So a change in the barrier for electrons between insulators was no better than predicting none.", "caveats": ["By our own rule, a cell is partly crystallised if its cations' strongest Bragg peak is over half a perfect crystal's. Glassy ones have 0.15 to 0.4 of it, and some lie between.", "The hybrid's gaps of these glasses can miss those of real films by about 2 eV either way. Silica's is 9.9 eV against a measured 8.9 (Afanas'ev and Stesmans, 2000), and MgO's barriers on GaN are 2.3 eV for holes and 0.1 for electrons, against a measured 1.2 and 2.8 (Supardan and colleagues, 2019)."], "quench_ps": 13.8, "partly_crystallised": false, "strongest_bragg_peak_of_the_cations": 0.325, "barriers_ev": {"electrons": 0.277, "holes": 1.892}, "r2scan_gap_at_one_k_point_ev": 1.462, "largest_force_left_ev_angstrom": 1.614, "structure_from_learned_potential": {"lattice_angstrom": [[9.228, 5.328, 0.0], [-9.228, 5.328, 0.0], [0.0, 0.0, 45.542]], "sites_fractional": [["Si", 0.9982, 0.4983, 0.6046], ["Si", 0.1669, 0.828, 0.6013], ["Si", 0.996, 0.9976, 0.603], ["Si", 0.1613, 0.3286, 0.6037], ["Si", 0.3301, 0.6634, 0.6022], ["Si", 0.3284, 0.1646, 0.6013], ["Si", 0.4993, 0.5006, 0.6015], ["Si", 0.6626, 0.8374, 0.6007], ["Si", 0.4954, 0.0007, 0.6001], ["Si", 0.6618, 0.3343, 0.6029], ["Si", 0.8328, 0.6664, 0.5971], ["Si", 0.8261, 0.1672, 0.6024], ["C", 0.1639, 0.6615, 0.5878], ["C", 0.3291, 0.9985, 0.5869], ["C", 0.1611, 0.1635, 0.588], ["C", 0.3299, 0.4968, 0.5885], ["C", 0.4956, 0.8323, 0.587], ["C", 0.4969, 0.3331, 0.5876], ["C", 0.6661, 0.6699, 0.5875], ["C", 0.8313, 0.001, 0.5882], ["C", 0.6623, 0.1684, 0.5874], ["C", 0.8314, 0.4985, 0.5883], ["C", 0.0002, 0.8335, 0.5878], ["C", 0.9965, 0.332, 0.5889], ["Si", 0.1662, 0.6651, 0.5468], ["Si", 0.3327, 0.9998, 0.5462], ["Si", 0.1654, 0.1663, 0.5469], ["Si", 0.3319, 0.4988, 0.547], ["Si", 0.499, 0.8331, 0.5462], ["Si", 0.4992, 0.3329, 0.5466], ["Si", 0.6665, 0.6672, 0.5459], ["Si", 0.8335, 0.0009, 0.5468], ["Si", 0.6661, 0.1673, 0.5465], ["Si", 0.8333, 0.4993, 0.5465], ["Si", 0.0004, 0.8338, 0.5462], ["Si", 0.9998, 0.3334, 0.5474], ["C", 0.1667, 0.5, 0.5327], ["C", 0.3333, 0.8333, 0.5327], ["C", 0.1667, 1.0, 0.5327], ["C", 0.3333, 0.3333, 0.5327], ["C", 0.5, 0.6667, 0.5327], ["C", 0.5, 0.1667, 0.5327], ["C", 0.6667, 0.5, 0.5327], ["C", 0.8333, 0.8333, 0.5327], ["C", 0.6667, 1.0, 0.5327], ["C", 0.8333, 0.3333, 0.5327], ["C", 0.0, 0.6667, 0.5327], ["C", 0.0, 0.1667, 0.5327], ["Si", 0.1667, 0.5, 0.4912], ["Si", 0.3333, 0.8333, 0.4912], ["Si", 0.1667, 1.0, 0.4912], ["Si", 0.3333, 0.3333, 0.4912], ["Si", 0.5, 0.6667, 0.4912], ["Si", 0.5, 0.1667, 0.4912], ["Si", 0.6667, 0.5, 0.4912], ["Si", 0.8333, 0.8333, 0.4912], ["Si", 0.6667, 1.0, 0.4912], ["Si", 0.8333, 0.3333, 0.4912], ["Si", 0.0, 0.6667, 0.4912], ["Si", 0.0, 0.1667, 0.4912], ["C", 0.1667, 0.6667, 0.4773], ["C", 0.3333, 0.0, 0.4773], ["C", 0.1667, 0.1667, 0.4773], ["C", 0.3333, 0.5, 0.4773], ["C", 0.5, 0.8333, 0.4773], ["C", 0.5, 0.3333, 0.4773], ["C", 0.6667, 0.6667, 0.4773], ["C", 0.8333, 0.0, 0.4773], ["C", 0.6667, 0.1667, 0.4773], ["C", 0.8333, 0.5, 0.4773], ["C", 0.0, 0.8333, 0.4773], ["C", 0.0, 0.3333, 0.4773], ["Si", 0.1667, 0.6667, 0.4359], ["Si", 0.3333, 0.0, 0.4359], ["Si", 0.1667, 0.1667, 0.4359], ["Si", 0.3333, 0.5, 0.4359], ["Si", 0.5, 0.8333, 0.4359], ["Si", 0.5, 0.3333, 0.4359], ["Si", 0.6667, 0.6667, 0.4359], ["Si", 0.8333, 0.0, 0.4359], ["Si", 0.6667, 0.1667, 0.4359], ["Si", 0.8333, 0.5, 0.4359], ["Si", 0.0, 0.8333, 0.4359], ["Si", 0.0, 0.3333, 0.4359], ["C", 1.0, 0.5, 0.4222], ["C", 0.1667, 0.8333, 0.4222], ["C", 0.0, 0.0, 0.4222], ["C", 0.1667, 0.3333, 0.4222], ["C", 0.3333, 0.6667, 0.4222], ["C", 0.3333, 0.1667, 0.4222], ["C", 0.5, 0.5, 0.4222], ["C", 0.6667, 0.8333, 0.4222], ["C", 0.5, 1.0, 0.4222], ["C", 0.6667, 0.3333, 0.4222], ["C", 0.8333, 0.6667, 0.4222], ["C", 0.8333, 0.1667, 0.4222], ["Si", 1.0, 0.5, 0.3806], ["Si", 0.1667, 0.8333, 0.3806], ["Si", 0.0, 0.0, 0.3806], ["Si", 0.1667, 0.3333, 0.3806], ["Si", 0.3333, 0.6667, 0.3806], ["Si", 0.3333, 0.1667, 0.3806], ["Si", 0.5, 0.5, 0.3806], ["Si", 0.6667, 0.8333, 0.3806], ["Si", 0.5, 1.0, 0.3806], ["Si", 0.6667, 0.3333, 0.3806], ["Si", 0.8333, 0.6667, 0.3806], ["Si", 0.8333, 0.1667, 0.3806], ["C", 0.1667, 0.6667, 0.3667], ["C", 0.3333, 0.0, 0.3667], ["C", 0.1667, 0.1667, 0.3667], ["C", 0.3333, 0.5, 0.3667], ["C", 0.5, 0.8333, 0.3667], ["C", 0.5, 0.3333, 0.3667], ["C", 0.6667, 0.6667, 0.3667], ["C", 0.8333, 0.0, 0.3667], ["C", 0.6667, 0.1667, 0.3667], ["C", 0.8333, 0.5, 0.3667], ["C", 0.0, 0.8333, 0.3667], ["C", 0.0, 0.3333, 0.3667], ["H", 0.1667, 0.6667, 0.3432], ["H", 0.3333, 0.0, 0.3432], ["H", 0.1667, 0.1667, 0.3432], ["H", 0.3333, 0.5, 0.3432], ["H", 0.5, 0.8333, 0.3432], ["H", 0.5, 0.3333, 0.3432], ["H", 0.6667, 0.6667, 0.3432], ["H", 0.8333, 0.0, 0.3432], ["H", 0.6667, 0.1667, 0.3432], ["H", 0.8333, 0.5, 0.3432], ["H", 0.0, 0.8333, 0.3432], ["H", 0.0, 0.3333, 0.3432], ["Si", 0.9982, 0.5015, 0.9991], ["Si", 0.1763, 0.8361, 0.9994], ["Si", 0.0033, 0.0011, 0.9985], ["Si", 0.1708, 0.3347, 0.9996], ["Si", 0.3341, 0.6649, 0.0002], ["Si", 0.3373, 0.1666, 1.0], ["Si", 0.5013, 0.505, 0.001], ["Si", 0.6748, 0.8399, 0.0009], ["Si", 0.5026, 0.0017, 0.9983], ["Si", 0.6637, 0.3353, 0.0008], ["Si", 0.8265, 0.6635, 0.0003], ["Si", 0.8369, 0.1679, 0.0008], ["C", 0.167, 0.6661, 0.0136], ["C", 0.3382, 0.0014, 0.0141], ["C", 0.1684, 0.166, 0.0132], ["C", 0.334, 0.5003, 0.0146], ["C", 0.5027, 0.8352, 0.013], ["C", 0.4996, 0.3361, 0.0144], ["C", 0.6672, 0.6703, 0.015], ["C", 0.8403, 0.0041, 0.0145], ["C", 0.6683, 0.1684, 0.0131], ["C", 0.8324, 0.5002, 0.014], ["C", 0.0019, 0.8324, 0.0117], ["C", 0.0027, 0.3364, 0.0132], ["Si", 0.1665, 0.6664, 0.055], ["Si", 0.3343, 0.0, 0.0552], ["Si", 0.1666, 0.1663, 0.0549], ["Si", 0.3333, 0.4999, 0.0555], ["Si", 0.5002, 0.8338, 0.0548], ["Si", 0.4997, 0.3337, 0.0555], ["Si", 0.6666, 0.6673, 0.0558], ["Si", 0.835, 0.0008, 0.0555], ["Si", 0.6665, 0.1667, 0.055], ["Si", 0.8333, 0.5001, 0.0553], ["Si", 0.0004, 0.8334, 0.0544], ["Si", 0.0007, 0.3342, 0.055], ["C", 0.1667, 0.5, 0.069], ["C", 0.3333, 0.8333, 0.069], ["C", 0.1667, 1.0, 0.069], ["C", 0.3333, 0.3333, 0.069], ["C", 0.5, 0.6667, 0.069], ["C", 0.5, 0.1667, 0.069], ["C", 0.6667, 0.5, 0.069], ["C", 0.8333, 0.8333, 0.069], ["C", 0.6667, 1.0, 0.069], ["C", 0.8333, 0.3333, 0.069], ["C", 0.0, 0.6667, 0.069], ["C", 0.0, 0.1667, 0.069], ["Si", 0.1667, 0.5, 0.1106], ["Si", 0.3333, 0.8333, 0.1106], ["Si", 0.1667, 1.0, 0.1106], ["Si", 0.3333, 0.3333, 0.1106], ["Si", 0.5, 0.6667, 0.1106], ["Si", 0.5, 0.1667, 0.1106], ["Si", 0.6667, 0.5, 0.1106], ["Si", 0.8333, 0.8333, 0.1106], ["Si", 0.6667, 1.0, 0.1106], ["Si", 0.8333, 0.3333, 0.1106], ["Si", 0.0, 0.6667, 0.1106], ["Si", 0.0, 0.1667, 0.1106], ["C", 0.1667, 0.6667, 0.1244], ["C", 0.3333, 0.0, 0.1244], ["C", 0.1667, 0.1667, 0.1244], ["C", 0.3333, 0.5, 0.1244], ["C", 0.5, 0.8333, 0.1244], ["C", 0.5, 0.3333, 0.1244], ["C", 0.6667, 0.6667, 0.1244], ["C", 0.8333, 0.0, 0.1244], ["C", 0.6667, 0.1667, 0.1244], ["C", 0.8333, 0.5, 0.1244], ["C", 0.0, 0.8333, 0.1244], ["C", 0.0, 0.3333, 0.1244], ["Si", 0.1667, 0.6667, 0.1659], ["Si", 0.3333, 0.0, 0.1659], ["Si", 0.1667, 0.1667, 0.1659], ["Si", 0.3333, 0.5, 0.1659], ["Si", 0.5, 0.8333, 0.1659], ["Si", 0.5, 0.3333, 0.1659], ["Si", 0.6667, 0.6667, 0.1659], ["Si", 0.8333, 0.0, 0.1659], ["Si", 0.6667, 0.1667, 0.1659], ["Si", 0.8333, 0.5, 0.1659], ["Si", 0.0, 0.8333, 0.1659], ["Si", 0.0, 0.3333, 0.1659], ["C", 1.0, 0.5, 0.1796], ["C", 0.1667, 0.8333, 0.1796], ["C", 0.0, 0.0, 0.1796], ["C", 0.1667, 0.3333, 0.1796], ["C", 0.3333, 0.6667, 0.1796], ["C", 0.3333, 0.1667, 0.1796], ["C", 0.5, 0.5, 0.1796], ["C", 0.6667, 0.8333, 0.1796], ["C", 0.5, 1.0, 0.1796], ["C", 0.6667, 0.3333, 0.1796], ["C", 0.8333, 0.6667, 0.1796], ["C", 0.8333, 0.1667, 0.1796], ["Si", 1.0, 0.5, 0.2211], ["Si", 0.1667, 0.8333, 0.2211], ["Si", 0.0, 0.0, 0.2211], ["Si", 0.1667, 0.3333, 0.2211], ["Si", 0.3333, 0.6667, 0.2211], ["Si", 0.3333, 0.1667, 0.2211], ["Si", 0.5, 0.5, 0.2211], ["Si", 0.6667, 0.8333, 0.2211], ["Si", 0.5, 1.0, 0.2211], ["Si", 0.6667, 0.3333, 0.2211], ["Si", 0.8333, 0.6667, 0.2211], ["Si", 0.8333, 0.1667, 0.2211], ["C", 0.1667, 0.6667, 0.235], ["C", 0.3333, 0.0, 0.235], ["C", 0.1667, 0.1667, 0.235], ["C", 0.3333, 0.5, 0.235], ["C", 0.5, 0.8333, 0.235], ["C", 0.5, 0.3333, 0.235], ["C", 0.6667, 0.6667, 0.235], ["C", 0.8333, 0.0, 0.235], ["C", 0.6667, 0.1667, 0.235], ["C", 0.8333, 0.5, 0.235], ["C", 0.0, 0.8333, 0.235], ["C", 0.0, 0.3333, 0.235], ["H", 0.1667, 0.6667, 0.2585], ["H", 0.3333, 0.0, 0.2585], ["H", 0.1667, 0.1667, 0.2585], ["H", 0.3333, 0.5, 0.2585], ["H", 0.5, 0.8333, 0.2585], ["H", 0.5, 0.3333, 0.2585], ["H", 0.6667, 0.6667, 0.2585], ["H", 0.8333, 0.0, 0.2585], ["H", 0.6667, 0.1667, 0.2585], ["H", 0.8333, 0.5, 0.2585], ["H", 0.0, 0.8333, 0.2585], ["H", 0.0, 0.3333, 0.2585], ["O", 0.9979, 0.5275, 0.7411], ["O", 0.3315, 0.653, 0.9648], ["Ga", 0.6017, 0.4897, 0.7278], ["La", 0.1038, 0.6562, 0.7833], ["O", 0.5138, 0.1193, 0.9073], ["Ga", 0.411, 0.6196, 0.796], ["O", 0.1781, 0.3372, 0.9641], ["O", 0.9274, 0.8194, 0.8869], ["O", 0.1524, 0.8447, 0.8483], ["O", 0.1746, 0.1346, 0.8662], ["O", 0.9698, 0.7894, 0.7861], ["La", 0.6138, 0.1796, 0.6749], ["O", 0.0032, 0.2951, 0.776], ["O", 0.8075, 0.162, 0.6375], ["La", 0.359, 0.348, 0.671], ["O", 0.8379, 0.1617, 0.9648], ["O", 0.6506, 0.8394, 0.6366], ["O", 0.3237, 0.1606, 0.6365], ["O", 0.8016, 0.9055, 0.6991], ["O", 0.5953, 0.7795, 0.8027], ["La", 0.0123, 0.241, 0.866], ["Ga", 0.8675, 0.0344, 0.9406], ["O", 0.8095, 0.9923, 0.7603], ["La", 0.1448, 0.0086, 0.8104], ["La", 0.448, 0.4527, 0.8641], ["O", 0.7027, 0.4072, 0.7119], ["O", 0.2091, 0.9669, 0.9138], ["O", 0.9249, 0.0487, 0.8255], ["Ga", 0.8808, 0.1141, 0.7918], ["O", 0.5997, 0.2936, 0.8471], ["La", 0.1558, 0.4987, 0.9306], ["O", 0.3442, 0.161, 0.9647], ["O", 0.5184, 0.5165, 0.6365], ["O", 0.5091, 0.0067, 0.9622], ["O", 0.6605, 0.3412, 0.6381], ["La", 0.5945, 0.8368, 0.7324], ["La", 0.7277, 0.6435, 0.7967], ["O", 0.2954, 0.6737, 0.8161], ["O", 0.7566, 0.4899, 0.9141], ["O", 0.2171, 0.4516, 0.8776], ["La", 0.1699, 0.9592, 0.6709], ["O", 0.9074, 0.5039, 0.8206], ["Ga", 0.6156, 0.4653, 0.9412], ["Ga", 0.734, 0.3324, 0.8174], ["O", 0.144, 0.0994, 0.7639], ["O", 0.5605, 0.044, 0.75], ["La", 0.3555, 0.0778, 0.7418], ["La", 0.9913, 0.7373, 0.9335], ["La", 0.7434, 0.2518, 0.9285], ["La", 0.794, 0.291, 0.749], ["La", 0.5296, 0.7338, 0.9306], ["O", 0.6963, 0.6268, 0.8481], ["La", 0.7288, 0.7051, 0.6668], ["La", 0.2353, 0.2029, 0.9278], ["Ga", 0.5912, 0.141, 0.8698], ["O", 0.5259, 0.965, 0.8519], ["La", 0.9509, 0.8845, 0.7378], ["O", 0.3967, 0.1554, 0.6925], ["Ga", 0.4845, 0.8347, 0.6541], ["O", 0.845, 0.2621, 0.7002], ["O", 0.5317, 0.5589, 0.6978], ["O", 0.5081, 0.519, 0.9652], ["O", 0.3607, 0.798, 0.9148], ["O", 0.4629, 0.4131, 0.913], ["O", 0.4899, 0.9947, 0.6358], ["O", 0.158, 0.3165, 0.6391], ["O", 0.0019, 0.0016, 0.9614], ["O", 0.6596, 0.3892, 0.7855], ["Ga", 0.1214, 0.9461, 0.8775], ["O", 0.9895, 0.5028, 0.9629], ["O", 0.9329, 0.7262, 0.685], ["O", 0.0035, 0.2018, 0.9158], ["O", 0.435, 0.4655, 0.8077], ["O", 0.7011, 0.8605, 0.9656], ["O", 0.7065, 0.6685, 0.7466], ["O", 0.1619, 0.8987, 0.7202], ["O", 0.516, 0.9028, 0.6906], ["O", 0.651, 0.3392, 0.9649], ["O", 0.3547, 0.6137, 0.7578], ["O", 0.1969, 0.8409, 0.9638], ["La", 0.9644, 0.5344, 0.6895], ["La", 0.2907, 0.7262, 0.867], ["O", 0.1683, 0.8186, 0.6362], ["O", 0.1525, 0.2372, 0.7026], ["O", 0.3407, 0.6703, 0.6379], ["La", 0.9414, 0.1393, 0.6743], ["Ga", 0.3667, 0.9589, 0.9329], ["Ga", 0.4493, 0.3031, 0.7912], ["O", 0.7955, 0.2473, 0.8767], ["O", 0.7998, 0.6467, 0.9648], ["O", 0.7384, 0.1716, 0.8035], ["O", 0.7406, 0.9439, 0.9098], ["La", 0.7253, 0.8557, 0.8615], ["O", 0.0608, 0.6068, 0.8986], ["O", 0.504, 0.6874, 0.8777], ["O", 0.4384, 0.3512, 0.7487], ["La", 0.8665, 0.568, 0.8684], ["La", 0.5034, 0.9504, 0.8005], ["La", 0.2034, 0.3426, 0.7485], ["O", 0.2786, 0.9114, 0.7852], ["O", 0.9864, 0.9817, 0.6387], ["O", 0.9922, 0.4986, 0.6395]]}, "structure_after_r2scan": {"lattice_angstrom": [[9.228, 5.328, 0.0], [-9.228, 5.328, 0.0], [0.0, 0.0, 45.542]], "sites_fractional": [["Si", 0.9983, 0.4976, 0.6044], ["Si", 0.1666, 0.8258, 0.6011], ["Si", 0.9953, 0.9954, 0.6027], ["Si", 0.1612, 0.3272, 0.604], ["Si", 0.3293, 0.662, 0.6021], ["Si", 0.3273, 0.1627, 0.6014], ["Si", 0.4969, 0.4975, 0.6015], ["Si", 0.6623, 0.838, 0.6006], ["Si", 0.4943, 0.999, 0.6], ["Si", 0.6597, 0.3325, 0.6029], ["Si", 0.8327, 0.6641, 0.5923], ["Si", 0.8258, 0.1666, 0.6024], ["C", 0.1633, 0.6603, 0.5879], ["C", 0.3281, 0.997, 0.5872], ["C", 0.1605, 0.162, 0.5883], ["C", 0.329, 0.4956, 0.5887], ["C", 0.4951, 0.8312, 0.587], ["C", 0.4955, 0.3313, 0.5878], ["C", 0.666, 0.6689, 0.5882], ["C", 0.8315, 0.0003, 0.5884], ["C", 0.6615, 0.1671, 0.5878], ["C", 0.8305, 0.4959, 0.5883], ["C", 0.0003, 0.832, 0.5877], ["C", 0.9967, 0.3315, 0.5893], ["Si", 0.1665, 0.6649, 0.5467], ["Si", 0.3326, 0.9994, 0.5462], ["Si", 0.1651, 0.1663, 0.547], ["Si", 0.3314, 0.4981, 0.5471], ["Si", 0.4989, 0.8332, 0.5462], ["Si", 0.4985, 0.3321, 0.5467], ["Si", 0.6659, 0.6671, 0.5454], ["Si", 0.8336, 0.0012, 0.5468], ["Si", 0.6655, 0.1669, 0.5466], ["Si", 0.8331, 0.4982, 0.5459], ["Si", 0.0013, 0.8343, 0.5455], ["Si", 0.0002, 0.3333, 0.5475], ["C", 0.1667, 0.5, 0.5327], ["C", 0.3333, 0.8333, 0.5327], ["C", 0.1667, 1.0, 0.5327], ["C", 0.3333, 0.3333, 0.5327], ["C", 0.5, 0.6667, 0.5327], ["C", 0.5, 0.1667, 0.5327], ["C", 0.6667, 0.5, 0.5327], ["C", 0.8333, 0.8333, 0.5327], ["C", 0.6667, 1.0, 0.5327], ["C", 0.8333, 0.3333, 0.5327], ["C", 0.0, 0.6667, 0.5327], ["C", 0.0, 0.1667, 0.5327], ["Si", 0.1667, 0.5, 0.4912], ["Si", 0.3333, 0.8333, 0.4912], ["Si", 0.1667, 1.0, 0.4912], ["Si", 0.3333, 0.3333, 0.4912], ["Si", 0.5, 0.6667, 0.4912], ["Si", 0.5, 0.1667, 0.4912], ["Si", 0.6667, 0.5, 0.4912], ["Si", 0.8333, 0.8333, 0.4912], ["Si", 0.6667, 1.0, 0.4912], ["Si", 0.8333, 0.3333, 0.4912], ["Si", 0.0, 0.6667, 0.4912], ["Si", 0.0, 0.1667, 0.4912], ["C", 0.1667, 0.6667, 0.4773], ["C", 0.3333, 0.0, 0.4773], ["C", 0.1667, 0.1667, 0.4773], ["C", 0.3333, 0.5, 0.4773], ["C", 0.5, 0.8333, 0.4773], ["C", 0.5, 0.3333, 0.4773], ["C", 0.6667, 0.6667, 0.4773], ["C", 0.8333, 0.0, 0.4773], ["C", 0.6667, 0.1667, 0.4773], ["C", 0.8333, 0.5, 0.4773], ["C", 0.0, 0.8333, 0.4773], ["C", 0.0, 0.3333, 0.4773], ["Si", 0.1667, 0.6667, 0.4359], ["Si", 0.3333, 0.0, 0.4359], ["Si", 0.1667, 0.1667, 0.4359], ["Si", 0.3333, 0.5, 0.4359], ["Si", 0.5, 0.8333, 0.4359], ["Si", 0.5, 0.3333, 0.4359], ["Si", 0.6667, 0.6667, 0.4359], ["Si", 0.8333, 0.0, 0.4359], ["Si", 0.6667, 0.1667, 0.4359], ["Si", 0.8333, 0.5, 0.4359], ["Si", 0.0, 0.8333, 0.4359], ["Si", 0.0, 0.3333, 0.4359], ["C", 1.0, 0.5, 0.4222], ["C", 0.1667, 0.8333, 0.4222], ["C", 0.0, 0.0, 0.4222], ["C", 0.1667, 0.3333, 0.4222], ["C", 0.3333, 0.6667, 0.4222], ["C", 0.3333, 0.1667, 0.4222], ["C", 0.5, 0.5, 0.4222], ["C", 0.6667, 0.8333, 0.4222], ["C", 0.5, 1.0, 0.4222], ["C", 0.6667, 0.3333, 0.4222], ["C", 0.8333, 0.6667, 0.4222], ["C", 0.8333, 0.1667, 0.4222], ["Si", 1.0, 0.5, 0.3806], ["Si", 0.1667, 0.8333, 0.3806], ["Si", 0.0, 0.0, 0.3806], ["Si", 0.1667, 0.3333, 0.3806], ["Si", 0.3333, 0.6667, 0.3806], ["Si", 0.3333, 0.1667, 0.3806], ["Si", 0.5, 0.5, 0.3806], ["Si", 0.6667, 0.8333, 0.3806], ["Si", 0.5, 1.0, 0.3806], ["Si", 0.6667, 0.3333, 0.3806], ["Si", 0.8333, 0.6667, 0.3806], ["Si", 0.8333, 0.1667, 0.3806], ["C", 0.1667, 0.6667, 0.3667], ["C", 0.3333, 0.0, 0.3667], ["C", 0.1667, 0.1667, 0.3667], ["C", 0.3333, 0.5, 0.3667], ["C", 0.5, 0.8333, 0.3667], ["C", 0.5, 0.3333, 0.3667], ["C", 0.6667, 0.6667, 0.3667], ["C", 0.8333, 0.0, 0.3667], ["C", 0.6667, 0.1667, 0.3667], ["C", 0.8333, 0.5, 0.3667], ["C", 0.0, 0.8333, 0.3667], ["C", 0.0, 0.3333, 0.3667], ["H", 0.1667, 0.6667, 0.3432], ["H", 0.3333, 0.0, 0.3432], ["H", 0.1667, 0.1667, 0.3432], ["H", 0.3333, 0.5, 0.3432], ["H", 0.5, 0.8333, 0.3432], ["H", 0.5, 0.3333, 0.3432], ["H", 0.6667, 0.6667, 0.3432], ["H", 0.8333, 0.0, 0.3432], ["H", 0.6667, 0.1667, 0.3432], ["H", 0.8333, 0.5, 0.3432], ["H", 0.0, 0.8333, 0.3432], ["H", 0.0, 0.3333, 0.3432], ["Si", 0.9972, 0.5002, 0.9994], ["Si", 0.174, 0.8339, 0.9997], ["Si", 0.0021, 0.9993, 0.9991], ["Si", 0.1699, 0.3323, 0.0002], ["Si", 0.3311, 0.6617, 0.0003], ["Si", 0.3361, 0.1647, 0.0004], ["Si", 0.5005, 0.5039, 0.0012], ["Si", 0.6736, 0.8382, 0.0013], ["Si", 0.5008, 0.9991, 0.9986], ["Si", 0.6632, 0.3339, 0.0013], ["Si", 0.826, 0.6623, 0.0003], ["Si", 0.8355, 0.1665, 0.001], ["C", 0.1658, 0.6648, 0.0137], ["C", 0.3368, 0.9994, 0.0141], ["C", 0.1676, 0.1642, 0.0134], ["C", 0.3332, 0.4985, 0.0147], ["C", 0.5009, 0.8326, 0.0127], ["C", 0.4988, 0.3349, 0.0144], ["C", 0.6666, 0.6691, 0.015], ["C", 0.8388, 0.0028, 0.0146], ["C", 0.6669, 0.1665, 0.013], ["C", 0.8316, 0.499, 0.0141], ["C", 0.0009, 0.831, 0.0119], ["C", 0.0016, 0.3346, 0.0131], ["Si", 0.1663, 0.6661, 0.055], ["Si", 0.3342, 0.9997, 0.0552], ["Si", 0.1666, 0.166, 0.055], ["Si", 0.3333, 0.4996, 0.0555], ["Si", 0.4998, 0.8332, 0.0548], ["Si", 0.4995, 0.3337, 0.0555], ["Si", 0.6665, 0.667, 0.0557], ["Si", 0.8349, 0.0007, 0.0556], ["Si", 0.6663, 0.1664, 0.055], ["Si", 0.8333, 0.4999, 0.0553], ["Si", 0.0002, 0.8329, 0.0545], ["Si", 0.0005, 0.3339, 0.0549], ["C", 0.1667, 0.5, 0.069], ["C", 0.3333, 0.8333, 0.069], ["C", 0.1667, 1.0, 0.069], ["C", 0.3333, 0.3333, 0.069], ["C", 0.5, 0.6667, 0.069], ["C", 0.5, 0.1667, 0.069], ["C", 0.6667, 0.5, 0.069], ["C", 0.8333, 0.8333, 0.069], ["C", 0.6667, 1.0, 0.069], ["C", 0.8333, 0.3333, 0.069], ["C", 0.0, 0.6667, 0.069], ["C", 0.0, 0.1667, 0.069], ["Si", 0.1667, 0.5, 0.1106], ["Si", 0.3333, 0.8333, 0.1106], ["Si", 0.1667, 1.0, 0.1106], ["Si", 0.3333, 0.3333, 0.1106], ["Si", 0.5, 0.6667, 0.1106], ["Si", 0.5, 0.1667, 0.1106], ["Si", 0.6667, 0.5, 0.1106], ["Si", 0.8333, 0.8333, 0.1106], ["Si", 0.6667, 1.0, 0.1106], ["Si", 0.8333, 0.3333, 0.1106], ["Si", 0.0, 0.6667, 0.1106], ["Si", 0.0, 0.1667, 0.1106], ["C", 0.1667, 0.6667, 0.1244], ["C", 0.3333, 0.0, 0.1244], ["C", 0.1667, 0.1667, 0.1244], ["C", 0.3333, 0.5, 0.1244], ["C", 0.5, 0.8333, 0.1244], ["C", 0.5, 0.3333, 0.1244], ["C", 0.6667, 0.6667, 0.1244], ["C", 0.8333, 0.0, 0.1244], ["C", 0.6667, 0.1667, 0.1244], ["C", 0.8333, 0.5, 0.1244], ["C", 0.0, 0.8333, 0.1244], ["C", 0.0, 0.3333, 0.1244], ["Si", 0.1667, 0.6667, 0.1659], ["Si", 0.3333, 0.0, 0.1659], ["Si", 0.1667, 0.1667, 0.1659], ["Si", 0.3333, 0.5, 0.1659], ["Si", 0.5, 0.8333, 0.1659], ["Si", 0.5, 0.3333, 0.1659], ["Si", 0.6667, 0.6667, 0.1659], ["Si", 0.8333, 0.0, 0.1659], ["Si", 0.6667, 0.1667, 0.1659], ["Si", 0.8333, 0.5, 0.1659], ["Si", 0.0, 0.8333, 0.1659], ["Si", 0.0, 0.3333, 0.1659], ["C", 1.0, 0.5, 0.1796], ["C", 0.1667, 0.8333, 0.1796], ["C", 0.0, 0.0, 0.1796], ["C", 0.1667, 0.3333, 0.1796], ["C", 0.3333, 0.6667, 0.1796], ["C", 0.3333, 0.1667, 0.1796], ["C", 0.5, 0.5, 0.1796], ["C", 0.6667, 0.8333, 0.1796], ["C", 0.5, 1.0, 0.1796], ["C", 0.6667, 0.3333, 0.1796], ["C", 0.8333, 0.6667, 0.1796], ["C", 0.8333, 0.1667, 0.1796], ["Si", 1.0, 0.5, 0.2211], ["Si", 0.1667, 0.8333, 0.2211], ["Si", 0.0, 0.0, 0.2211], ["Si", 0.1667, 0.3333, 0.2211], ["Si", 0.3333, 0.6667, 0.2211], ["Si", 0.3333, 0.1667, 0.2211], ["Si", 0.5, 0.5, 0.2211], ["Si", 0.6667, 0.8333, 0.2211], ["Si", 0.5, 1.0, 0.2211], ["Si", 0.6667, 0.3333, 0.2211], ["Si", 0.8333, 0.6667, 0.2211], ["Si", 0.8333, 0.1667, 0.2211], ["C", 0.1667, 0.6667, 0.235], ["C", 0.3333, 0.0, 0.235], ["C", 0.1667, 0.1667, 0.235], ["C", 0.3333, 0.5, 0.235], ["C", 0.5, 0.8333, 0.235], ["C", 0.5, 0.3333, 0.235], ["C", 0.6667, 0.6667, 0.235], ["C", 0.8333, 0.0, 0.235], ["C", 0.6667, 0.1667, 0.235], ["C", 0.8333, 0.5, 0.235], ["C", 0.0, 0.8333, 0.235], ["C", 0.0, 0.3333, 0.235], ["H", 0.1667, 0.6667, 0.2585], ["H", 0.3333, 0.0, 0.2585], ["H", 0.1667, 0.1667, 0.2585], ["H", 0.3333, 0.5, 0.2585], ["H", 0.5, 0.8333, 0.2585], ["H", 0.5, 0.3333, 0.2585], ["H", 0.6667, 0.6667, 0.2585], ["H", 0.8333, 0.0, 0.2585], ["H", 0.6667, 0.1667, 0.2585], ["H", 0.8333, 0.5, 0.2585], ["H", 0.0, 0.8333, 0.2585], ["H", 0.0, 0.3333, 0.2585], ["O", 0.0232, 0.5028, 0.7403], ["O", 0.3233, 0.6448, 0.9648], ["Ga", 0.6121, 0.4896, 0.7247], ["La", 0.1093, 0.6548, 0.7804], ["O", 0.5012, 0.096, 0.9066], ["Ga", 0.4057, 0.6083, 0.795], ["O", 0.1773, 0.3315, 0.9645], ["O", 0.9288, 0.7985, 0.8829], ["O", 0.1844, 0.8577, 0.8482], ["O", 0.1683, 0.1232, 0.8666], ["O", 0.9691, 0.7802, 0.7862], ["La", 0.6207, 0.1757, 0.6732], ["O", 0.0009, 0.2672, 0.7758], ["O", 0.8066, 0.1611, 0.6377], ["La", 0.3621, 0.3431, 0.6707], ["O", 0.8338, 0.1583, 0.9647], ["O", 0.6504, 0.8396, 0.6369], ["O", 0.3214, 0.1574, 0.637], ["O", 0.7981, 0.8919, 0.6982], ["O", 0.5898, 0.759, 0.8028], ["La", 0.9966, 0.2187, 0.8675], ["Ga", 0.8592, 0.0233, 0.9421], ["O", 0.8163, 0.9742, 0.76], ["La", 0.1349, 0.988, 0.8128], ["La", 0.4275, 0.4291, 0.8658], ["O", 0.7106, 0.3983, 0.7128], ["O", 0.2, 0.9557, 0.9148], ["O", 0.9158, 0.0248, 0.8261], ["Ga", 0.8739, 0.091, 0.7926], ["O", 0.5494, 0.2289, 0.8419], ["La", 0.1429, 0.4794, 0.9314], ["O", 0.3432, 0.1571, 0.965], ["O", 0.5159, 0.5128, 0.6366], ["O", 0.5062, 0.0017, 0.962], ["O", 0.6603, 0.3429, 0.6383], ["La", 0.5932, 0.825, 0.7309], ["La", 0.7239, 0.6192, 0.7978], ["O", 0.2849, 0.6577, 0.8146], ["O", 0.7473, 0.4794, 0.9142], ["O", 0.2037, 0.4341, 0.8751], ["La", 0.1751, 0.9571, 0.6707], ["O", 0.8564, 0.4812, 0.8141], ["Ga", 0.6089, 0.4575, 0.9419], ["Ga", 0.6966, 0.2982, 0.8148], ["O", 0.2243, 0.1509, 0.7722], ["O", 0.566, 0.0255, 0.7501], ["La", 0.368, 0.064, 0.7402], ["La", 0.9863, 0.7221, 0.9332], ["La", 0.7224, 0.2324, 0.9295], ["La", 0.7938, 0.2701, 0.7487], ["La", 0.5219, 0.7291, 0.9324], ["O", 0.6785, 0.5926, 0.8481], ["La", 0.7338, 0.702, 0.6636], ["La", 0.2242, 0.1885, 0.9294], ["Ga", 0.5789, 0.114, 0.8697], ["O", 0.5386, 0.9406, 0.8529], ["La", 0.9402, 0.8596, 0.7351], ["O", 0.4031, 0.1479, 0.6921], ["Ga", 0.4833, 0.8316, 0.6537], ["O", 0.8498, 0.2495, 0.7007], ["O", 0.5463, 0.5652, 0.6958], ["O", 0.5077, 0.5198, 0.9651], ["O", 0.3497, 0.7866, 0.915], ["O", 0.4534, 0.3945, 0.9136], ["O", 0.4874, 0.9914, 0.6361], ["O", 0.1593, 0.3131, 0.6398], ["O", 0.0008, 1.0, 0.9619], ["O", 0.5979, 0.3225, 0.7823], ["Ga", 0.1248, 0.9355, 0.8778], ["O", 0.9886, 0.502, 0.963], ["O", 0.9267, 0.7155, 0.6882], ["O", 0.9974, 0.1989, 0.9167], ["O", 0.4195, 0.4444, 0.8064], ["O", 0.7002, 0.8594, 0.9656], ["O", 0.7117, 0.6527, 0.7474], ["O", 0.1642, 0.887, 0.7224], ["O", 0.5109, 0.8943, 0.6907], ["O", 0.6486, 0.3348, 0.9652], ["O", 0.3533, 0.609, 0.7565], ["O", 0.1923, 0.8364, 0.9639], ["La", 0.9645, 0.5252, 0.689], ["La", 0.2864, 0.7082, 0.8677], ["O", 0.163, 0.8149, 0.6363], ["O", 0.1481, 0.2123, 0.7025], ["O", 0.3385, 0.6679, 0.6381], ["La", 0.9429, 0.1294, 0.6723], ["Ga", 0.3547, 0.9443, 0.9344], ["Ga", 0.4206, 0.3125, 0.7807], ["O", 0.781, 0.2503, 0.8755], ["O", 0.7998, 0.6447, 0.9647], ["O", 0.7362, 0.1557, 0.8026], ["O", 0.7462, 0.9368, 0.9091], ["La", 0.7178, 0.8291, 0.8628], ["O", 0.0538, 0.5933, 0.8964], ["O", 0.4947, 0.6658, 0.8802], ["O", 0.4327, 0.3651, 0.7417], ["La", 0.8495, 0.5302, 0.8685], ["La", 0.5018, 0.9345, 0.8024], ["La", 0.187, 0.3538, 0.7441], ["O", 0.2859, 0.911, 0.7854], ["O", 0.9838, 0.9706, 0.6386], ["O", 0.9883, 0.4979, 0.6396]]}, "definitions": "The barrier for holes is the channel's valence edge less the insulator's, and that for electrons is the insulator's conduction edge less the channel's. By our own rule, the glass's valence edge passes over one filled level for every 20 anions, which in oxides usually puts it 0.2 to 0.7 eV under the highest, and with nitrogen can put it further. Its conduction edge passes over up to as many empty levels that are spread over fewer than ten atoms.", "run_times": ["r²SCAN and HSE06 on the channel's crystal (8 atoms): 8 s on 16 vCPUs (Intel Xeon).", "melt, quench and vibrations of the glass with PET-MAD, 6 runs (100 atoms): 1,603 to 2,159 s each on 4 vCPUs (AMD EPYC).", "r²SCAN relaxation of the glass in the DFT code, 6 runs (100 atoms): 119 to 457 s each on 16 vCPUs (AMD EPYC, Intel Xeon).", "levels of the glass in the DFT code, once with HSE06 and twice with dielectric-dependent PBE0, 6 runs (100 atoms): 349 to 1,596 s each on 16 vCPUs (AMD EPYC, Intel Xeon).", "melt and quench of the insulator on the channel with PET-MAD, 10 runs (270 atoms): 560 to 1,068 s each on 16 vCPUs (AMD EPYC, Intel Xeon).", "r²SCAN relaxation of the stack in the DFT code, 10 runs (366 atoms): 232 to 871 s each on 16 vCPUs (Intel Xeon)."]}